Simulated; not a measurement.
{"step": "Ti(CH3)Cl2* → Ti(CH3)Cl* + Cl*", "face": "C49-TiSi₂(021)", "about": "Part of a network of reactions for the thermal atomic layer deposition of TiSi2 on itself. The slab was cut from the crystal at rev-vdW-DF2's lattice (a = 3.537, b = 13.585, c = 3.572 Å), and is 8.6 Å thick, with its lowest 56% of atoms held and Si outermost. In rev-vdW-DF2 it had the lowest surface energy, by only 0.1%, of 34 endings of 9 low-index faces that aren't polar, each in its smallest cell, at chemical potentials midway between those of the film's equilibria with its two neighbouring solids. In rev-vdW-DF2's tests of this slab with Cl, CO and an adatom, a finer k-mesh than the energies' moved an energy of adsorption by up to 0.010 eV (0.7%), a wider cell (where the site was the same) by 0.01 eV (0.8%), and more held layers by 0.04 eV (3.3%), where the percentages are of those energies' mean size. By rev-vdW-DF2's static energies this ending would take up more Si even at the film's Si-poor limit, so a lone fragment here binds to a face that would probably be partly covered. The solid TiSi2 of a cycle's reactions is the usual form, against which this one's static energy is -0.015 eV an atom in rev-vdW-DF2. The film is taken to be this form of the crystal, though it may grow in another, or be amorphous.", "method": "Plane-wave PAW DFT in our DFT code. rev-vdW-DF2 made the structures and vibrations, from starts that learned potentials proposed, and r²SCAN+rVV10, optB88-vdW and RPBE are single points on those structures. optB88-vdW is close kin to rev-vdW-DF2, so their agreement shows little, and RPBE has no dispersion, so it binds large fragments too weakly. A star marks what is adsorbed. Each fragment is alone in its cell on a clean face, where a film that grows is crowded and rough. Energies are electronic, with no zero-point energy unless they say so. The slab is Ti30Si60, with its lowest 50 atoms held, in a cell of 1.36 nm² by 25 Å, with a dipole correction. Its k-mesh is 2×2 shifted for structures and 3×3 for energies, which are extrapolated from a Gaussian smearing of 0.2 eV. Each energy had a search for lower electronic states. rev-vdW-DF2's also tested for a magnet, and the other methods have spin only where it found one. Wavenumbers are with the slab held still, so by the reduced mass the stretch of a bond to one of its atoms is too low, by up to about half where that atom is much the lighter. Reactants and products are each at their lowest found, and apart, from runs that aren't among those timed here. Atoms count as bonded within 1.22 times the sum of their covalent radii plus 0.1 Å, and hollows of different stacking aren't told apart.", "search": "The learned potential PET-MAD began 18 scans and 40 guesses with the bonds half made, and refined the lowest, which it also tried at 24 other places. Another learned potential climbed from 32 copies of the lowest tops. A second search began from a low pose of Ti(CH3)Cl2* that DFT had relaxed. DFT tried 3 of the lowest paths, and a lower one may exist. Moves between sites and conformers are taken to be faster than the step. One calculator jumped between all these structures, which is the likely cause of any warning on its trajectory's energy.", "known_errors": ["Against 15 barriers of small molecules on Ru, Rh, Ir and NiAl, derived from measurements (three are those of functionals that match molecular beams, one of them RPBE), the mean absolute error was 0.41 eV (46% of the mean size) in rev-vdW-DF2, 0.50 (55%) in r²SCAN+rVV10, 0.35 (39%) in optB88-vdW and 0.16 (18%) in RPBE. On average rev-vdW-DF2 put the 7 from the gas 0.56 eV (77%) too low, the 5 splittings on the surface 0.29 eV (31%) too low and the 3 recombinations 0.28 eV (22%) too high. In rev-vdW-DF2, 29 differences between them of over 0.2 eV (0.87 on average) were 58% off, and 86% had the right sign. So rev-vdW-DF2 missed our pass mark (0.2 eV and 25%, with differences under 50% off and 85% right in sign). RPBE met it. Trends between faces are barely tested. No measured case had a halogen, a precursor or a large ligand, or was on Mo or a silicide.", "In all 26 whole reactions that were checked against tabulated enthalpies (of metal halides, carbonyls and RuO₄), all four methods put the way from the gaseous precursor to the film too far uphill, by a mean 1.6 to 1.9 eV a molecule (47% to 57% of the mean size). Their spread doesn't show this error, and how it's shared among the steps is unknown.", "A random 162 steps were searched again on PET-MAD alone, about three times as hard and from another seed. In rev-vdW-DF2 its top was over 0.1 eV lower (about 14% of a typical barrier) in 24, and that much higher in 11. Only 10 of the lower ones were converged saddles that lead to the products, and those were at most 0.5 eV lower.", "As a test of the program alone, VASP made r²SCAN+rVV10 single points on the same structures for 1099 steps of smaller fragments without spin. Its barriers differed from our DFT code's by a mean 0.004 eV (0.6% of their mean size), and by at most 0.03."], "outcome": "The top is a saddle that was converged on DFT's forces, with a negative curvature along its mode. DFT relaxations from its two sides gave the structures before and after it. Those could stop at 0.05 eV/Å, so either may be a shelf and no true minimum. The saddle's mode hardly changes the reacting Ti–Cl distance, so it's mainly another motion, such as a turn, a slide or an approach to the slab.", "top_above_the_reactants_eV": {"rev-vdW-DF2": 0.59, "r²SCAN+rVV10": 0.69, "optB88-vdW": 0.62, "RPBE": 0.49, "range": "0.20 eV, 33% of their mean size (0.10 eV without RPBE)"}, "reaction_energy_eV": {"rev-vdW-DF2": -0.26, "r²SCAN+rVV10": -0.33, "optB88-vdW": -0.16, "RPBE": -0.48, "range": "0.32 eV, 104% of their mean size (0.17 eV without RPBE)", "signs": "agree"}, "rates": {"about": "By transition-state theory, at kT/h over the highest in free energy of the top and the two sides, with no tunnelling, diffusion or count of equivalent paths. Where two fragments meet, a constant is per site, and is to be multiplied by both coverages. The adsorbate's atoms vibrate harmonically on a rigid slab, with imaginary modes and those under 50 cm⁻¹ raised to that, which understates the entropy of what is loosely bound.", "°C": [200, 300, 400], "forward": {"rev-vdW-DF2_zero_point_change_to_the_top_eV": -0.01, "rev-vdW-DF2_prefactor_over_the_top_at_300_°C_per_s": "3.6e+12", "log10_rate_constant_per_s": {"rev-vdW-DF2": [6.4, 7.5, 8.3], "r²SCAN+rVV10": [5.3, 6.6, 7.5], "optB88-vdW": [6.1, 7.2, 8.0], "RPBE": [7.4, 8.4, 9.0], "range": [2.1, 1.8, 1.5], "range_without_RPBE": [1.1, 0.9, 0.8]}}, "backward": {"rev-vdW-DF2_zero_point_change_to_the_top_eV": 0.01, "rev-vdW-DF2_prefactor_over_the_top_at_300_°C_per_s": "1.0e+12", "log10_rate_constant_per_s": {"rev-vdW-DF2": [2.8, 4.4, 5.5], "r²SCAN+rVV10": [1.0, 2.9, 4.3], "optB88-vdW": [3.5, 5.0, 6.0], "RPBE": [1.6, 3.4, 4.7], "range": [2.5, 2.1, 1.7], "range_without_RPBE": [2.5, 2.1, 1.7]}}}, "in_rev-vdW-DF2": {"apart": {"Ti(CH3)Cl2*": "Ti to 3 Si and 3 Ti; C to 1 Si; Cl to 2 Ti", "Ti(CH3)Cl*": "Ti to 4 Si and 2 Ti; C to 1 Si", "Cl*": "Cl to 1 Si and 1 Ti"}, "along_the_path": {"before": {"eV_against_the_top_on_the_structures_mesh": -0.2, "parting_Ti1–Cl6_Å": 2.39, "bonded": "Ti to 4 Si and 2 Ti; C to 1 Si; Cl to 1 Ti"}, "top": {"eV_against_the_top_on_the_structures_mesh": 0.0, "parting_Ti1–Cl6_Å": 2.49, "bonded": "Ti to 4 Si and 2 Ti; C to 1 Si; Cl to 1 Ti"}, "after": {"eV_against_the_top_on_the_structures_mesh": -0.55, "parting_Ti1–Cl6_Å": 3.83, "bonded": "Ti to 4 Si and 2 Ti; C to 1 Si; Cl to 1 Si and 2 Ti"}}, "at_the_top": {"bonds_to_the_slab_Å": {"Ti1–Si(s)": [2.71, 2.74, 2.76, 2.88], "Ti1–Ti(s)": [2.77, 2.91], "C2–Si(s)": [1.97], "Cl6–Ti(s)": [2.49]}, "own_bonds_Å": {"Ti1–C2": 2.57, "C2–H3": 1.1, "C2–H4": 1.1, "Ti1–H5": 2.11, "C2–H5": 1.12, "Ti1–Cl6": 2.49, "Ti1–Cl7": 2.25}, "bader_charge_e": -0.46, "bader_charges_e": {"Ti1": 1.37, "C2": -0.69, "H3": 0.06, "H4": 0.03, "H5": -0.02, "Cl6": -0.65, "Cl7": -0.57}, "work_function_eV": {"clean": 4.95, "with_it": 5.03}, "d_band_centre_of_the_bonded_atoms_when_clean_eV": 1.01, "largest_move_of_a_slab_atom_Å": 0.72, "wavenumbers_cm-1": "41 61 103 105 122 163 169 195 228 243 299 390 459 721 783 1274 1324 1415 2790 2959 3026", "structure_Å": "Ti1 0.00 0.00 0.91; C2 -0.27 -2.45 1.63; H3 0.56 -3.02 2.09; H4 -1.21 -3.01 1.73; H5 -0.40 -1.56 2.28; Cl6 2.26 -0.93 1.39; Cl7 -0.23 1.12 2.85; Si(s) -0.65 -0.62 -1.82; Ti(s) -0.81 1.94 -1.09; Ti(s) 1.94 -0.40 -1.02; Si(s) -2.45 -0.05 -0.23; Si(s) 0.05 -2.47 -0.31; Si(s) 1.57 2.04 -0.02"}}, "doubts": ["Some of these results are doubtful; see the notes after them."], "notes_on_the_results": {"doubts": ["Ti(CH3)Cl2* moves an atom of the slab by 1.48 Å, so it doesn't simply lie on the face as that was cut.", "On a rigid slab the saddle has no imaginary mode, so its lowest one is left out of the rates."]}, "run_times": ["a search for a fragment's poses with the learned potential PET-MAD (97 atoms): 465 s on 16 vCPUs (Intel Xeon).", "a search for a step's saddles with the learned potential PET-MAD, 2 runs (97 atoms): 499 to 2,189 s each on 16 vCPUs (AMD EPYC, Intel Xeon).", "rev-vdW-DF2 search for a saddle and its ends in our DFT code, with the learned potential PET-MAD choosing the steps, 3 runs (97 atoms): 686 to 1,409 s each on 16 vCPUs (AMD EPYC, Intel Xeon).", "rev-vdW-DF2 relaxation of a slab in our DFT code (90 atoms): 52 s on 16 vCPUs (Intel Xeon).", "rev-vdW-DF2 single point on a slab in our DFT code, with a search for lower electronic states, 3 runs (90 to 97 atoms): 31 to 577 s each on 16 vCPUs (AMD EPYC, Intel Xeon).", "r²SCAN+rVV10 single point on a slab in our DFT code, with a search for lower electronic states, 2 runs (90 to 97 atoms): 119 to 169 s each on 16 vCPUs (AMD EPYC).", "optB88-vdW single point on a slab in our DFT code, with a search for lower electronic states, 2 runs (90 to 97 atoms): 33 to 101 s each on 16 vCPUs (AMD EPYC, Intel Xeon).", "RPBE single point on a slab in our DFT code, with a search for lower electronic states, 2 runs (90 to 97 atoms): 44 to 49 s each on 16 vCPUs (AMD EPYC).", "searches for saddles and their ends with a learned potential, and not DFT (97 atoms): 29 s on one shared H100.", "rev-vdW-DF2 force constants of an adsorbate by finite differences in our DFT code, 2 runs (97 atoms): 566 to 1,160 s each on 16 vCPUs (Intel Xeon)."]}